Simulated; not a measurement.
{"formula": "BiSbTe2S", "space_group": "R3m", "property": "lattice thermal conductivity", "of": {"temperature_K": 600}, "method": {"name": "the phonons' Boltzmann equation with three-phonon, four-phonon and isotope scattering, and wave-like tunnelling between branches, on forces from r²SCAN+rVV10", "program": "The DFT code, phono3py 4.13 and FourPhonon 1.3, with our own scripts for the force constants", "known_error": "In our tests near 300 K, some in PBEsol, crystals that were too anharmonic for this method or had imaginary modes came out at 0.3 to 4 times the measured value."}, "notes": ["Bi and Sb are ordered here on sites with like surroundings, over which a real sample may mix them at random. The conductivity is the ordered model's. Scattering by disorder is left out, so the disordered alloy's may be several times lower, above all where it mixes unlike masses.", "An element's sites are numbered in the order in which the structure lists them.", "Wavevectors q are in the reciprocal axes of the conventional cell.", "The vibrations are calculated without spin–orbit coupling, which can shift them with such heavy atoms.", "The remaining notes are on the crystal's structure and ground state.", "The ground state's two gaps alone don't show whether spin–orbit coupling has inverted the bands.", "Without spin–orbit coupling, the gap in r²SCAN+rVV10 of a compound of Pb, Bi or Po can be far wider than the real one, as it is in PbTe and Bi₂Te₃.", "With spin–orbit coupling a gap in r²SCAN+rVV10 is usually too narrow, unless the bands are inverted, so it needn't be nearer the real one than the gap without."], "caution": "Some of these results are doubtful; see the notes after them.", "structure": {"cell": {"a": 4.206, "c": 30.29}, "sites": [["Bi", "3a", 0, 0, 0], ["Sb", "3a", 0, 0, 0.2211], ["Te", "3a", 0, 0, 0.3928], ["Te", "3a", 0, 0, 0.8311], ["S", "3a", 0, 0, 0.6092]], "relaxed_in": "r²SCAN+rVV10", "starting_structure": "a calculated one, made by putting other elements into a structure from the Materials Project or the Crystallography Open Database and relaxing it with the learned potential PET-OMat"}, "values": {"conductivity_W_per_m_K": null}, "ground_state": {"method": "r²SCAN+rVV10", "program": "dft", "energy_above_hull_meV_per_atom": 5, "magnetic_order": "none"}, "notes_on_the_results": {"notes": ["The conductivity isn't settled, since at 600 K the calculated widths of its phonons are on average 10.4% of their frequencies, and we trust this perturbation theory only up to 8%. Without four-phonon scattering, whose calculated rates are unsure once they are so high, the mean width would be 6.4%. The fitted force constants give no imaginary phonon.", "Much of the heat would pass by tunnelling between modes, which this method overestimates in a crystal of weakly bound layers, chains or molecules. The solution itself came to 0.80 W/(m K), as a mean over directions. That and the figures below may be far off, and count as no values. In our tests, crystals that were too anharmonic mostly came out at 0.4 to 0.9 times their measured conductivities, but CuI at 4 times. The force constants were fitted to the forces in 166 randomly displaced supercells, with Born charges found by perturbation theory with r²SCAN.", "By direction, the solution came to 1.04 W/(m K) in the plane of a and b, and 0.33 along c. The lowest isn't settled, since much of it is tunnelling between modes, which this method overestimates across weakly bound layers or chains.", "The heat capacity is 1.33 MJ/(m³ K). In displacements as large as classical thermal motion's, the cubic forces are 27% of the harmonic ones. The strongest bonds set that figure, which says little of a loosely held atom. Over all the modes, most of which carry little heat, the phonons' widths are on average 10.4% of their frequencies, and would be 6.4% without four-phonon scattering. Four-phonon collisions make 17% of the scattering of those that carry the heat.", "Half of the heat is carried by phonons below 27 cm⁻¹, and nine tenths below 108, in a spectrum that reaches 231. Half is carried by free paths of over 12 nm, in modes that hold 1.1% of the heat capacity. Half is carried by phonons that are faster than 1.5 km/s, and half by those that live longer than 7.6 ps. These medians follow whichever modes still carry the heat, so more scattering can raise them.", "By frequency, in steps of 20 cm⁻¹ from zero, the shares of the heat are 35, 33, 11, 6, 3, 4 and 3%, with 5% above 140. By branch, counted from the lowest at each wavevector, the first 6 carry 26, 24, 25, 3, 4 and 3%, and the other 9 together 14%.", "These are the 8 modes with the largest shares of the heat on this mesh of 2,601 wavevectors, each with its number of equivalent wavevectors, its frequency, speed and lifetime, and their joint share: branch 3 at q = (1/17, 0, 0), ×6, 18 cm⁻¹, 3.3 km/s, 17 ps, 4.0%; branch 1 at q = (1/17, 0, 0), ×6, 8 cm⁻¹, 1.7 km/s, 50 ps, 3.0%; branch 3 at q = (1/17, 0, 1/3), ×6, 18 cm⁻¹, 3.0 km/s, 20 ps, 3.0%; branch 3 at q = (0, 0, 1/3), ×2, 8 cm⁻¹, 2.1 km/s, 110 ps, 2.3%; branch 3 at q = (0, 1/17, 1/3), ×6, 20 cm⁻¹, 3.0 km/s, 14 ps, 2.2%; branch 1 at q = (0, 1/17, 1/3), ×6, 9 cm⁻¹, 1.4 km/s, 65 ps, 2.1%; branch 2 at q = (1/17, 0, 0), ×6, 11 cm⁻¹, 2.0 km/s, 26 ps, 2.1%; branch 2 at q = (0, 1/17, 1/3), ×6, 10 cm⁻¹, 1.7 km/s, 36 ps, 1.8%. The modes nearest Γ also stand for the longer waves that the mesh misses, so their shares, and those of the lowest frequencies, depend on the mesh. The four-phonon rates are sampled at random, so the lifetime and share of a mode that is scattered mostly that way can be far off.", "It would be 19% higher without four-phonon scattering, the same with one isotope of each element, and 1% lower by relaxation times, which treat every collision as resisting the flow. Tunnelling between modes gives 26% of it, or 0.21 W/(m K), which is left out of the shares of the heat above. Our own correction for the longest sound waves, which phono3py's mesh samples poorly, gives 8% of the conductivity. In grains of 100 nm, whose walls scatter every phonon, it is 0.69 W/(m K), or 86% as much. That includes 0.21 W/(m K) of tunnelling, which was calculated again with the walls' scattering added to the modes' widths. Of the heat in those grains, tunnelling aside, half is carried below 30 cm⁻¹ and nine tenths below 117, and the lowest three branches carry 69%. Tunnelling isn't calculated again for the mean values without four-phonon scattering and with one isotope of each element, but is held at 0.21 W/(m K).", "By the fitted force constants, the lowest optical mode at Γ is 38 cm⁻¹, moving the atoms mostly perpendicular to c, with 39% of its kinetic energy on Sb, 33% on Te (20% on Te2 and 13% on Te1) and 28% on Bi; and the lowest mode of the waves that double the cell, at q = (0, 0, 3/2), is 14 cm⁻¹, moving the atoms mostly perpendicular to c, with 37% of its kinetic energy on Bi, 36% on Te (18% on Te2 and 17% on Te1) and 24% on Sb. Under 40 cm⁻¹ the fit can be off by tens of cm⁻¹, and can hide a weak instability. A mode can be low because its atoms are heavy, so these shares needn't show which atom is held most loosely.", "At 600 K its phonons are strongly damped. Heat then also shifts their frequencies, which is left out, and can change the value by a third or more.", "A separate calculation of its harmonic spectrum, by frozen waves, found no imaginary mode at its own wavevectors.", "The remaining notes are on the crystal's structure and ground state.", "The crystal's relaxation moved far from the starting structure."]}, "run_times": {"this_property": ["Drawing of randomly displaced supercells: 1 s on 4 vCPUs (Intel Xeon).", "r²SCAN+rVV10 single point, 170 runs: from 12 s (20 atoms, 3×3×3 k-mesh) to 38 s (30 atoms, 36 k-points) on 16 vCPUs, summing to 66 min.", "r²SCAN DFPT permittivity and Born charges with their ground state (5 atoms, 338 k-points, further k-points of its own for the field's response): 49 s on 16 vCPUs (AMD EPYC).", "phono3py and FourPhonon, phonon Boltzmann transport with three-phonon scattering and randomly sampled four-phonon processes, after a fit of force constants to given forces (5 atoms, 2,601 three-phonon q-points): 4.0 min on 16 vCPUs (Intel Xeon).", "Together these used 19 vCPU-hours."]}}